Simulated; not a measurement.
{"step": "CH2CHCHCHCCH* → CHCHCHCHCCH* + H*", "face": "θ-CuAl₂(001)", "about": "Part of a network of reactions for the thermal atomic layer deposition of CuAl2 on itself. The slab was cut from the crystal at rev-vdW-DF2's lattice (a = 6.044, c = 4.870 Å), and is 7.1 Å thick, with its lowest 55% of atoms held and Al outermost. In rev-vdW-DF2 it had the lowest surface energy of 29 endings of 9 low-index faces that aren't polar, each in its smallest cell, at chemical potentials midway between those of the film's equilibria with its two neighbouring solids. In rev-vdW-DF2's tests of this slab with Cl, CO and an adatom, a finer k-mesh than the energies' moved an energy of adsorption by up to 0.07 eV (5.8%), a wider cell (where the site was the same) by 0.02 eV (1.8%), and more held layers by 0.10 eV (8.0%), where the percentages are of those energies' mean size. The film is taken to be this form of the crystal, though it may grow in another, or be amorphous.", "method": "Plane-wave PAW DFT in our DFT code. rev-vdW-DF2 made the structures and vibrations, from starts that learned potentials proposed, and r²SCAN+rVV10, optB88-vdW and RPBE are single points on those structures. optB88-vdW is close kin to rev-vdW-DF2, so their agreement shows little, and RPBE has no dispersion, so it binds large fragments too weakly. A star marks what is adsorbed. Each fragment is alone in its cell on a clean face, where a film that grows is crowded and rough. Energies are electronic, with no zero-point energy unless they say so. The slab is Al64Cu24, with its lowest 48 atoms held, in a cell of 1.46 nm² by 25 Å, with a dipole correction. Its k-mesh is 3×3 for structures and 3×3 for energies, which are extrapolated from a Gaussian smearing of 0.2 eV. Each energy had a search for lower electronic states. rev-vdW-DF2's also tested for a magnet, and the other methods have spin only where it found one. Wavenumbers are with the slab held still, so by the reduced mass the stretch of a bond to one of its atoms is too low, by up to about half where that atom is much the lighter. Reactants and products are each at their lowest found, and apart, from runs that aren't among those timed here. Free molecules and solids were relaxed in rev-vdW-DF2 too, in cells and meshes of their own, and each method has one cutoff for them and the slab. Atoms count as bonded within 1.22 times the sum of their covalent radii plus 0.1 Å, and hollows of different stacking aren't told apart.", "search": "The learned potential PET-MAD began 18 scans and 40 guesses with the bonds half made, and refined the lowest, which it also tried at 24 other places. Another learned potential climbed from 32 copies of the lowest tops. DFT tried 3 of the lowest paths, and a lower one may exist. Moves between sites and conformers are taken to be faster than the step. One calculator jumped between all these structures, which is the likely cause of any warning on its trajectory's energy.", "known_errors": ["Against 15 barriers of small molecules on Ru, Rh, Ir and NiAl, derived from measurements (three are those of functionals that match molecular beams, one of them RPBE), the mean absolute error was 0.41 eV (46% of the mean size) in rev-vdW-DF2, 0.50 (55%) in r²SCAN+rVV10, 0.35 (39%) in optB88-vdW and 0.16 (18%) in RPBE. On average rev-vdW-DF2 put the 7 from the gas 0.56 eV (77%) too low, the 5 splittings on the surface 0.29 eV (31%) too low and the 3 recombinations 0.28 eV (22%) too high. In rev-vdW-DF2, 29 differences between them of over 0.2 eV (0.87 on average) were 58% off, and 86% had the right sign. So rev-vdW-DF2 missed our pass mark (0.2 eV and 25%, with differences under 50% off and 85% right in sign). RPBE met it. Trends between faces are barely tested. No measured case had a halogen, a precursor or a large ligand, or was on Mo or a silicide.", "A random 162 steps were searched again on PET-MAD alone, about three times as hard and from another seed. In rev-vdW-DF2 its top was over 0.1 eV lower (about 14% of a typical barrier) in 24, and that much higher in 11. Only 10 of the lower ones were converged saddles that lead to the products, and those were at most 0.5 eV lower.", "As a test of the program alone, VASP made r²SCAN+rVV10 single points on the same structures for 1099 steps of smaller fragments without spin. Its barriers differed from our DFT code's by a mean 0.004 eV (0.6% of their mean size), and by at most 0.03."], "outcome": "The top is a saddle that was converged on DFT's forces, with a negative curvature along its mode. DFT relaxations from its two sides gave the structures before and after it. Those could stop at 0.05 eV/Å, so either may be a shelf and no true minimum.", "top_above_the_reactants_eV": {"rev-vdW-DF2": 1.33, "r²SCAN+rVV10": 1.48, "optB88-vdW": 1.31, "RPBE": 1.37, "range": "0.17 eV, 12% of their mean size (0.17 eV without RPBE)"}, "top_above_the_free_molecule_eV": {"rev-vdW-DF2": -1.84, "r²SCAN+rVV10": -2.12, "optB88-vdW": -1.88, "RPBE": -0.52, "range": "1.60 eV, 101% of their mean size (0.28 eV without RPBE)", "signs": "agree"}, "reaction_energy_eV": {"rev-vdW-DF2": -0.03, "r²SCAN+rVV10": 0.09, "optB88-vdW": -0.15, "RPBE": -0.02, "range": "0.24 eV, of values near zero (0.24 eV without RPBE)", "signs": "differ"}, "rates": {"about": "By transition-state theory, at kT/h over the highest in free energy of the top and the two sides, with no tunnelling, diffusion or count of equivalent paths. Where two fragments meet, a constant is per site, and is to be multiplied by both coverages. The adsorbate's atoms vibrate harmonically on a rigid slab, with imaginary modes and those under 50 cm⁻¹ raised to that, which understates the entropy of what is loosely bound.", "°C": [200, 300, 400], "forward": {"rev-vdW-DF2_zero_point_change_to_the_top_eV": -0.19, "rev-vdW-DF2_prefactor_over_the_top_at_300_°C_per_s": "7.0e+12", "log10_rate_constant_per_s": {"rev-vdW-DF2": [0.6, 2.8, 4.4], "r²SCAN+rVV10": [-1.0, 1.5, 3.2], "optB88-vdW": [0.8, 2.9, 4.5], "RPBE": [0.2, 2.5, 4.1], "range": [1.8, 1.4, 1.3], "range_without_RPBE": [1.8, 1.4, 1.3]}}, "backward": {"rev-vdW-DF2_zero_point_change_to_the_top_eV": -0.05, "rev-vdW-DF2_prefactor_over_the_top_at_300_°C_per_s": "8.8e+12", "log10_rate_constant_per_s": {"rev-vdW-DF2": [-1.1, 1.4, 3.2], "r²SCAN+rVV10": [-1.4, 1.2, 2.9], "optB88-vdW": [-2.2, 0.5, 2.4], "RPBE": [-1.4, 1.1, 2.9], "range": [1.1, 0.9, 0.8], "range_without_RPBE": [1.1, 0.9, 0.8]}}, "from_the_gas": {"about": "Of an ideal gas that is trapped at every collision, and then either leaves or takes this step, on 15 sites a nm².", "collisions_per_site_and_s_at_10_Pa": [9100.0, 8300.0, 7700.0], "log10_chance_per_collision": {"rev-vdW-DF2": [0.0, 0.0, 0.0], "r²SCAN+rVV10": [0.0, 0.0, 0.0], "optB88-vdW": [0.0, 0.0, 0.0], "RPBE": [-0.4, -1.4, -2.2], "range": [0.4, 1.4, 2.2], "range_without_RPBE": [0.0, 0.0, 0.0]}}}, "in_rev-vdW-DF2": {"apart": {"CH2CHCHCHCCH*": "C to 2 Al (×3); C to 1 Al", "CHCHCHCHCCH*": "C to 2 Al (×3); C to 1 Al", "H*": "H to 1 Al"}, "along_the_path": {"before": {"eV_against_the_top_on_the_structures_mesh": -1.32, "parting_C10–H12_Å": 1.11, "bonded": "C to 2 Al (×3); C to 1 Al"}, "top": {"eV_against_the_top_on_the_structures_mesh": 0.0, "parting_C10–H12_Å": 1.57, "bonded": "C to 2 Al (×3); C to 1 Al; H to 2 Al"}, "after": {"eV_against_the_top_on_the_structures_mesh": -1.14, "parting_C10–H12_Å": 2.63, "bonded": "C to 2 Al (×2); C to 1 Al (×2); H to 2 Al"}}, "at_the_top": {"bonds_to_the_slab_Å": {"C1–Al(s)": [2.0, 2.08], "C3–Al(s)": [2.01, 2.54], "C8–Al(s)": [2.16], "C10–Al(s)": [1.98, 2.17], "H12–Al(s)": [1.89, 2.0]}, "own_bonds_Å": {"C1–C3": 1.43, "C3–C4": 1.42, "C4–C6": 1.39, "C6–C8": 1.44, "C8–C10": 1.53}, "bader_charge_e": -3.72, "bader_charges_e": {"C1": -1.19, "C3": -0.63, "C4": -0.04, "C6": -0.03, "C8": -0.47, "C10": -1.07}, "work_function_eV": {"clean": 4.06, "with_it": 3.94}, "largest_move_of_a_slab_atom_Å": 0.43, "wavenumbers_cm-1": "1345i 114 180 226 267 314 325 364 387 408 493 531 585 663 725 745 785 819 843 883 947 996 1020 1095 1136 1209 1219 1257 1292 1417 1481 2869 2895 2906 2983 3035", "structure_Å": "C1 0.00 0.00 1.45; H2 0.70 0.38 2.22; C3 -0.65 -1.25 1.71; C4 -0.28 -2.11 2.77; H5 0.49 -1.78 3.48; C6 -0.73 -3.41 2.89; H7 -0.23 -4.04 3.64; C8 -1.74 -4.09 2.11; H9 -2.07 -5.01 2.63; C10 -2.95 -3.37 1.50; H11 -3.77 -3.35 2.25; H12 -3.44 -1.88 1.40; Al(s) 1.10 -0.86 -0.09; Al(s) -0.94 1.24 0.19; Al(s) -1.91 -1.90 0.30; Al(s) -0.83 -4.94 0.35; Al(s) -3.88 -4.11 -0.08; Al(s) -4.77 -0.95 0.23"}}, "notes": ["No barrier was sought between the gas and its adsorbed state."], "run_times": ["a search for a fragment's poses with the learned potential PET-MAD (100 atoms): 593 s on 16 vCPUs (AMD EPYC).", "a search for a step's saddles with the learned potential PET-MAD (100 atoms): 1,071 s on 16 vCPUs (AMD EPYC).", "rev-vdW-DF2 search for a saddle and its ends in our DFT code, with the learned potential PET-MAD choosing the steps (100 atoms): 1,373 s on 16 vCPUs (Intel Xeon).", "rev-vdW-DF2 relaxation of a slab in our DFT code (88 atoms): 45 s on 16 vCPUs (AMD EPYC).", "rev-vdW-DF2 single point on a slab in our DFT code, with a search for lower electronic states, 3 runs (88 to 100 atoms): 29 to 243 s each on 16 vCPUs (AMD EPYC).", "r²SCAN+rVV10 single point on a slab in our DFT code, with a search for lower electronic states, 2 runs (88 to 100 atoms): 112 to 156 s each on 16 vCPUs (AMD EPYC).", "optB88-vdW single point on a slab in our DFT code, with a search for lower electronic states, 2 runs (88 to 100 atoms): 32 to 56 s each on 16 vCPUs (AMD EPYC).", "RPBE single point on a slab in our DFT code, with a search for lower electronic states, 2 runs (88 to 100 atoms): 34 to 46 s each on 16 vCPUs (AMD EPYC).", "searches for saddles and their ends with a learned potential, and not DFT (100 atoms): 22 s on one shared H100.", "rev-vdW-DF2 force constants of an adsorbate by finite differences in our DFT code, 2 runs (100 atoms): 748 to 774 s each on 16 vCPUs (AMD EPYC)."]}